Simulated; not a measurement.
{"formula": "Sr3CoRuO6", "space_group": "C2/c", "property": "vacancy", "of": {"defect": "Ru vacancy", "charge": 0}, "method": {"name": "r²SCAN+U (U = 2.3 eV on Co) supercell, relaxed in a fixed cell", "program": "dft", "known_error": ""}, "notes": ["Only the neutral defect was calculated, though in a crystal with a gap a charged one may cost less.", "The remaining notes are on the crystal's structure and ground state.", "r²SCAN+U can choose the wrong magnetic order, or give one to a crystal that really has none.", "With a U, an order of the d orbitals can distort a crystal far more than it really does."], "caution": "The crystal's structure or ground state is in some doubt; see the notes after the results.", "structure": {"cell": {"a": 9.116, "b": 9.638, "c": 6.794, "beta": 92.68}, "sites": [["Sr", "4e", 0, 0.1148, 0.25], ["Sr", "8f", 0.1832, 0.4323, 0.3897], ["Co", "4e", 0, 0.7637, 0.25], ["Ru", "4c", 0.25, 0.25, 0], ["O", "8f", 0.0695, 0.3484, 0.0544], ["O", "8f", 0.1224, 0.0868, 0.9082], ["O", "8f", 0.2145, 0.3141, 0.7142]], "relaxed_in": "r²SCAN+U (U = 2.3 eV on Co)", "starting_structure": "a calculated one from the Materials Project"}, "values": {"formation_energy_with_its_atom_put_in_its_element_eV": null, "element_as": null, "change_of_net_moment_muB": null}, "ground_state": {"method": "r²SCAN+U", "program": "dft", "energy_above_hull_meV_per_atom": 0, "magnetic_order": "antiferromagnetic"}, "notes_on_the_results": {"notes": ["Its energy isn't settled. It changes the moments of atoms over 5.1 Å away by up to 0.4 μB, so the supercell has left the crystal's magnetic state. In a supercell of 88 atoms that repeats every 11.1 Å, the calculation gave 2.44 eV for the vacancy on Ru, against hcp Ru (space group P6_3/mmc). The cell's net moment changed by 0.80 μB. A lone vacancy's energy in this crystal may be very different, so nothing here counts as a value. A learned potential (PET-OMat) gave DFT its first guess. Five further starting structures for DFT, on one of the sites, had a new bond or two between the vacancy's anions, or one anion moved into the empty site. Those gave no clearly lower form.", "The remaining notes are on the crystal's structure and ground state.", "The crystal's relaxation began in space group R-3c with 22 atoms in the primitive cell, and didn't keep that symmetry.", "The crystal has moments on Ru, which has no U, and in our tests on such compounds the gap in r²SCAN+U was typically a third of HSE06's.", "The ground state leaves out spin–orbit coupling, which is strong on Ru, and can change or remove the moments, and with them the order and any gap."]}, "run_times": {"this_property": ["The learned potential PET-OMat, relaxations of a supercell with a vacancy (87 atoms, 2 defect positions): 1.7 min on 16 vCPUs (AMD EPYC).", "r²SCAN+U relaxation in a fixed cell, 29 runs (8 k-points, spin-polarised): from 1.9 min (87 atoms, 6 steps) to 34 min (87 atoms, 26 steps) on 16 vCPUs, summing to 5.9 h.", "r²SCAN+U single point, 3 runs (spin-polarised): from 60 s (44 atoms, 72 k-points) to 9.1 min (87 atoms, 36 k-points) on 16 vCPUs (Intel Xeon), summing to 11 min.", "Together these used 98 vCPU-hours.", "Its runs, timed or not, include those on the perfect crystal, but not any shared ones behind its element's energy."]}}